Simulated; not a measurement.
{"formula": "LiBO2", "space_group": "P2_1/c", "property": "relaxed structure and ground state", "method": {"name": "PBEsol", "program": "dft", "in_general": "The crystal is relaxed with density functional theory in a plane-wave PAW code, using PBEsol, a GGA functional, with spin. DFT starts from a learned potential's guess (PET-MAD or PET-OMat) where that lies near the starting structure, and from the starting structure too where the guess goes far. A few collinear magnetic orders are tried wherever a moment survives, and the relaxation keeps the starting symmetry unless such an order lowers it. All this is at 0 K, for perfectly ordered crystals, without zero-point energy, spin–orbit coupling, a Hubbard U or long-range dispersion forces."}, "values": {"volume_Å3_per_atom": 9.32, "density_g_per_cm3": 2.22, "formation_energy_eV_per_atom": -2.419, "band_gap_eV": 5.45, "least_direct_gap_eV": 5.45, "magnetic_order": "none"}, "structure": {"cell": {"a": 5.806, "b": 4.363, "c": 6.453, "beta": 114.14}, "sites": [["Li", "4e", 0.0645, 0.213, 0.1532], ["B", "4e", 0.3748, 0.6771, 0.2262], ["O", "4e", 0.1424, 0.7224, 0.6794], ["O", "4e", 0.4139, 0.1429, 0.74]], "relaxed_in": "PBEsol", "starting_structure": "a measured one from the Crystallography Open Database", "before_relaxation": {"space_group": "P2_1/c", "cell": {"a": 5.838, "b": 4.348, "c": 6.449, "beta": 115.12}, "sites": [["Li", "4e", 0.0678, 0.2131, 0.1563], ["B", "4e", 0.3767, 0.6735, 0.228], ["O", "4e", 0.1452, 0.7259, 0.6831], ["O", "4e", 0.4154, 0.145, 0.7408]]}}, "measured": ["Measured at an unlisted temperature: a = 5.838 Å, b = 4.348 Å, c = 6.449 Å and β = 115.12° (Zachariasen, Acta Crystallographica 17, 749, 1964; COD 2310701). The relaxed volume is 0.6% larger. In the measured cell, the relaxed fractional coordinates put every atom within 0.03 Å of its measured place."], "notes_on_the_results": {"notes": ["Relaxed LiBO₂: space group P2_1/c, 16 atoms in the primitive cell, 9.32 Å³ per atom, 2.22 g/cm³", "Neighbours: Li has 5 O (4 at 1.94 to 1.99 and 1 at 2.50 Å). B has 3 O (1 at 1.33, 1 at 1.40 and 1 at 1.41 Å). O1 has 1 B at 1.33 Å and 4 Li (2 at 1.94, 1 at 1.99 and 1 at 2.50 Å). O2 has 2 B at 1.40 and 1.41 Å (132° apart) and 1 Li at 1.97 Å. The shortest Li–Li distance is 2.59 Å and Li–B 2.62 Å.", "Formation energy: −2.419 eV per atom, from bcc Li (space group Im-3m), α-rhombohedral B (space group R-3m) and O₂ molecules.", "Magnetism: no moments survive from a start with parallel spins.", "Band gap (PBEsol): 5.45 eV, direct, at Γ."]}, "run_times": {"this_calculation": ["PBEsol single point, 2 runs (16 atoms): 8 s (72 k-points, spin-polarised) and 8 s (294 k-points) on 4 vCPUs (Intel Xeon).", "PBEsol relaxation (16 atoms, 72 k-points, 9 steps): 8 s on 4 vCPUs (AMD EPYC).", "PBEsol single point with band energies, 2 runs (16 atoms, 72 k-points): 7 s (bands at 135 k-points) and 7 s (bands at 5 k-points) on 4 vCPUs.", "Together these used 2.5 vCPU-minutes."]}}